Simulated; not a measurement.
{"formula": "La2NS", "space_group": "C2/m", "property": "relaxed structure and formation energy", "method": {"name": "r²SCAN", "program": "dft", "known_error": "On compounds other than oxides and halides in our tests, it missed measured formation enthalpies by 0.06 eV per atom and volumes by 1.6% on average. Its competing phases and elements may have used any of our builds. Put on one zero, their energies agreed within 0.13 meV per atom in nine of ten, but about one magnetic run in fifty ended in another state."}, "notes": ["A learned potential took the relaxation's first steps, and DFT finished it. No distortion of lower symmetry was looked for, except any that an order of spins or orbitals brings, so the crystal may be unstable against one.", "The hull is built from a list of measured and predicted phases of these elements, in the same method. Most of those were relaxed by a learned potential and then loosely by DFT, which in a few left the potential's cell as it was.", "The states at the Fermi level are averaged over about 0.1 eV.", "A label such as La1 counts that element's sites, in the structure's order.", "The formation energy is relative to double hcp La, N₂ molecules and orthorhombic S₈."], "caution": "Some of these results are doubtful; see the notes after them.", "values": {"formation_energy_eV_per_atom": -1.917, "energy_above_hull_meV_per_atom": 81, "cohesive_energy_eV_per_atom": 5.82, "band_gap_eV": 0.0, "states_at_fermi_level_per_eV_per_atom": 0.35, "unenhanced_sommerfeld_coefficient_mJ_per_K2_per_mol_of_atoms": 0.82, "density_g_per_cm3": 6.03, "volume_Å3_per_atom": 22.29, "magnetic_order": "none", "dimensions_of_bonding": 3, "is_polar": false, "nearest_neighbours_Å": {"La–N": 2.47, "La–S": 2.86}, "neighbours": {"La1": "3 N (1 at 2.49, 1 at 2.66 and 1 at 3.08 Å), 3 S (2 at 2.87 and 1 at 2.99 Å) and 10 La at 3.55 to 4.13 Å [LaN₃S₃ octahedron, uneven bonds, angles 83 to 98°]", "La2": "3 N (1 at 2.47 and 2 at 2.87 Å), 3 S (1 at 2.86, 1 at 2.87 and 1 at 2.99 Å) and 10 La at 3.61 to 4.13 Å [LaN₃S₃ octahedron, uneven bonds, angles 83 to 98°]", "N": "6 La at 2.47 to 3.08 Å", "S": "6 La (1 at 2.86, 3 at 2.87 and 2 at 2.99 Å)"}, "lowest_mixture_of_other_formulas": [{"formula": "La3N2S", "space_group": "P-3m1", "share_of_atoms": 0.75, "formation_energy_eV_per_atom": -1.852, "structure_is_from": "OQMD"}, {"formula": "LaS", "space_group": "Fm-3m", "share_of_atoms": 0.25, "formation_energy_eV_per_atom": -2.435, "structure_is_from": "the Materials Project"}], "energy_above_that_mixture_meV_per_atom": 81}, "structure": {"cell": {"a": 12.257, "b": 5.705, "c": 5.717, "beta": 116.82}, "sites": [["La", "4i", 0.1015, 0, 0.3402], ["La", "4i", 0.3515, 0, 0.0992], ["N", "4i", 0.1255, 0, 0.9004], ["S", "4i", 0.3748, 0, 0.6226]], "relaxed_in": "r²SCAN", "before_relaxation": {"source": "a calculated one from the Alexandria database", "space_group": "P2/c", "cell": {"a": 5.722, "b": 5.698, "c": 12.247, "beta": 116.7}, "sites": [["La", "4g", 0.0995, 0.2462, 0.1025], ["La", "4g", 0.3385, 0.2461, 0.8527], ["N", "4g", 0.0923, 0.2368, 0.6241], ["S", "4g", 0.3777, 0.2533, 0.375]]}}, "notes_on_the_results": {"notes": ["The crystal's relaxation began in space group P2/c with 16 atoms in the primitive cell, and ended within 0.03 Å of the higher symmetry of space group C2/m.", "Through its 3 N and 3 S, each La shares edges with 12 La, and corners with 6 La (La–N/S–La 169 to 179°).", "Another structure of this formula, one from Alexandria in space group R-3m, lies 76 meV per atom below the crystal. That structure has a formation energy of −1.993 eV per atom and 21.9 Å³ per atom, and is listed with 4 atoms in its primitive cell. On its own mesh of k-points, that structure's gap is zero in r²SCAN.", "No lower state came from starting with parallel spins."]}, "run_times": {"relaxation_and_ground_state": ["The learned potential PET-MAD, first guess at the structure, which DFT may not use (16 atoms): 13 s on 4 vCPUs (AMD EPYC).", "r²SCAN single point, 5 runs: from 6 s (8 atoms, 60 k-points, spin-polarised) to 23 s (16 atoms, 36 k-points, spin-polarised) on 4 vCPUs (AMD EPYC), summing to 53 s.", "r²SCAN single point, 4 runs: from 6 s (8 atoms, 560 k-points) to 23 s (16 atoms, 100 k-points, spin-polarised, light settings) on 16 vCPUs, summing to 53 s.", "r²SCAN relaxation, 3 runs: from 8 s (8 atoms, 240 k-points, 5 steps) to 54 s (16 atoms, 240 k-points, 6 steps) on 16 vCPUs, summing to 79 s.", "r²SCAN single point with band energies (8 atoms, 245 k-points, bands at 320 k-points): 55 s on 16 vCPUs (Intel Xeon).", "Together these used 54 vCPU-minutes."]}}